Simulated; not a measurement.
{"formula": "Ca2Al7", "space_group": "R-3m", "property": "optical response and colour of a metal", "method": {"name": "r²SCAN", "program": "dft", "known_error": "In our tests on 21 metals, its reflectance near 633 nm missed the measured one by 4 percentage points in the median, but by 19 to 28 in copper, TiN and AuAl₂, and in an earlier test by 38 in VN."}, "notes": ["The spectrum is that of independent particles, without local fields or spin–orbit coupling. The free electrons' damping isn't calculated, but taken as 0.1 eV. The transitions between bands are smeared by 0.1 eV, and their lifetimes, which would smooth peaks and dips, are left out.", "A reflectance is a flat surface's at normal incidence, and the colour is that of its mirror reflection in daylight. They and ε are means over polarisations. The film is free-standing and has that mean ε, and the sunlight is AM1.5G. The sphere is far smaller than the wavelength, and a value for a range is a mean over photon energy. The dip is the lowest clear local minimum from 390 to 750 nm, and its place is only rough.", "The lowest plasmon is taken as the first energy at which ε₁ rises through zero with an ε₂ under 2, or under 5 if that zero is sharp. The strongest peak of energy loss can lie far higher. Over 8 eV ε₁ often grazes zero, so the plasmon can be many eV wide, and another zero could have counted. Its energy hasn't been tested against measurement."], "values": {"unscreened_plasma_energy_of_free_electrons_eV": 4.45, "least_unscreened_plasma_energy_over_polarisations_eV": 4.03, "polarisation_of_plasmon_and_onset": "across c", "lowest_plasmon_eV": 13.75, "interband_onset_eV": null, "reflectance_percent": {"450 nm": 69, "550 nm": 69, "633 nm": 69, "650 nm": 69}, "permittivity_at_633_nm": {"ε1": -14, "ε2": 27}, "dip_in_reflectance": {"wavelength_nm": 500, "reflectance_percent": 68}, "interband_ε2": {"0.5 eV": 165, "0.75 eV": 72, "1 eV": 45, "1.25 eV": 39, "1.5 eV": 37, "2 eV": 26, "3 eV": 15, "5 eV": 3.4}, "plasmonic_quality_−ε1/ε2_at_633_nm": 0.53, "colour_CIELAB": {"L*": 86, "a*": 0, "b*": 0, "C*": 0}, "sunlight_absorbed_by_an_opaque_piece_percent": 27, "daylight_through_a_10_nm_film_percent": 16, "width_of_hyperbolic_range_eV": 0.0, "absorption_of_a_small_sphere_in_water_um2_per_um3": {"400 to 700 nm": 10, "700 to 1350 nm": 3.3}, "mean_interband_ε2_from_800_to_2500_nm": 61}, "structure": {"cell": {"a": 5.634, "c": 39.586}, "sites": [["Ca", "6c", 0, 0, 0.3496], ["Ca", "6c", 0, 0, 0.4473], ["Al", "3a", 0, 0, 0], ["Al", "6c", 0, 0, 0.1109], ["Al", "6c", 0, 0, 0.221], ["Al", "9d", 0.5, 0, 0.5], ["Al", "18h", 0.1641, 0.8359, 0.7234]], "relaxed_in": "r²SCAN", "starting_structure": "a calculated one from the Alexandria database"}, "ground_state": {"method": "r²SCAN", "program": "dft", "energy_above_hull_meV_per_atom": 23, "magnetic_order": "none"}, "notes_on_the_results": {"notes": ["The free electrons' plasma energy is 4.45 eV (4.7 across c and 4.0 along c). The plasmon is given for light polarised across c, where the crystal conducts best. With the transitions between bands, the lowest plasmon lies at 13.75 eV, where that polarisation's ε₁ rises through zero and ε₂, with the free electrons' part, is 0.06.", "For light polarised across c, the ε₂ of the transitions between bands is already over 1 at 0.3 eV, the lowest energy that is looked at, so no onset is given. A clear window, in which it stays under 1 just above the plasmon, is looked for only where the plasmon lies under 5 eV.", "At 633 nm, depending on the polarisation, it reflects 66% across c and 75% along c, a contrast of 9 points.", "The absorption of a small sphere of it in water has no strong, clear peak between 0.5 and 5 eV, but rises to 90 μm² per μm³ by 5 eV. The sphere's plasmon needs ε₁ near −3.5 and a small ε₂."]}, "run_times": {"this_property": ["r²SCAN single point with independent-particle optics (18 atoms, 242 k-points, 121-point k-mesh for the optics, 168 bands, k·p interpolation between the k-points): 28 s on 16 vCPUs (AMD EPYC)."]}}